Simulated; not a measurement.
{"formula": "La2NiIn", "space_group": "P4/mmm", "property": "orbital make-up of the electronic states", "method": {"name": "r²SCAN, with Löwdin's projections of the states", "program": "our DFT code", "known_error": "In our tests on 61 crystals, our DFT code and VASP agreed within 0.05 eV on a centre and 1 point on a share nine times in ten, but another choice of orbitals often changes a share by 10 to 60% of itself, and typically moves a centre by 0.1 eV, or by 0.3 for an early metal's d and 0.7 for a metal's p."}, "notes": ["Our DFT code projects the states on free atoms' orbitals, made orthogonal by Löwdin's method, and our own script averages over energy, so counts and shares are approximate.", "A shell's centre is the mean energy of the middle 80% of its filled states, over all its element's atoms, and its marks are the means around their 10% and 90% points. Its count includes its share of the bonds, so a formally empty shell has one too.", "Energies are from the Fermi level, and states are counted down to −12 eV, or −17 for La 5d, In 5s and In 5p. A shell may have gaps between its marks, so its centre is a mean and needn't be a level. Weight in a distant band can pull a mark far out, and the centre too.", "Densities of states are of both spins, and are converged to about 5%, except beside narrow peaks and in dips. Those at the Fermi level are averaged over about 0.1 eV, so beside a steep edge they take in its tail.", "The rest of the states lies in shells that aren't named, such as most elements' outer s, or in no orbital, as between the atoms. Most metals' empty p shells aren't projected on, so their neighbours' counts and shares take in part of that weight.", "The d shell of La is wide enough to take in part of the neighbours' states, so its weight in the filled states and at the Fermi level can be too high.", "The f shell of La is empty in the free atom, so its count is mixed in from other states, and its weight in the filled states and at the Fermi level depends much on the projection.", "These states are calculated without spin–orbit coupling, which would split In 5p."], "structure": {"cell": {"a": 3.608, "c": 8.081}, "sites": [["La", "2g", 0, 0, 0.2078], ["Ni", "1c", 0.5, 0.5, 0], ["In", "1d", 0.5, 0.5, 0.5]], "relaxed_in": "r²SCAN", "starting_structure": "a calculated one from the Alexandria database"}, "values": {"filled_shells": {"La 5d": {"electrons_per_atom": 2.3, "centre_eV": -1.94, "lower_mark_eV": -4.3, "upper_mark_eV": -0.4}, "La 4f": {"electrons_per_atom": 0.2, "centre_eV": -1.31, "lower_mark_eV": -2.7, "upper_mark_eV": -0.2}, "Ni 3d": {"electrons_per_atom": 8.9, "centre_eV": -1.71, "lower_mark_eV": -2.2, "upper_mark_eV": -1.0}, "In 5s": {"electrons_per_atom": 1.2, "centre_eV": -5.31, "lower_mark_eV": -6.5, "upper_mark_eV": -2.8}, "In 5p": {"electrons_per_atom": 2.0, "centre_eV": -1.57, "lower_mark_eV": -4.5, "upper_mark_eV": -0.4}}, "states_at_the_fermi_level_per_eV_per_atom": 0.68, "mean_states_per_eV_per_atom_in_ranges_from_the_fermi_level": {"−1.5 to 0 eV": 0.87, "−0.3 to 0 eV": 0.65, "0 to 0.3 eV": 0.86, "0 to 1.5 eV": 1.08}, "shares_at_the_fermi_level_percent": {"La 5d": 53, "In 5p": 16, "Ni 3d": 12, "La 4f": 7, "In 5s": 2, "the rest": 10}, "states_at_the_fermi_level_per_eV_per_atom_of_its_element": {"La 5d": 0.72, "La 4f": 0.097, "Ni 3d": 0.34, "In 5s": 0.048, "In 5p": 0.45}}, "ground_state": {"method": "r²SCAN", "program": "our DFT code", "energy_above_hull_meV_per_atom": 85, "magnetic_order": "none"}, "notes_on_the_results": {"notes": ["Within 1.5 eV of the Fermi level the density of states, per eV and atom and averaged over about 0.1 eV, is highest (1.68) at +1.45 eV. Within 1.5 eV of the Fermi level it is lowest (0.64) at −0.15 eV."]}, "run_times": {"this_property": ["Our DFT code, r²SCAN single point with density of states (4 atoms, 500 k-points, 2,592-point k-mesh for the density of states): 21 s on 4 vCPUs (AMD EPYC)."]}}